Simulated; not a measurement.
{"formula": "Eu2CrO3", "space_group": "Immm", "property": "magnetic ground state among collinear orders", "method": {"name": "r²SCAN+U (U = 1 eV on Cr)", "program": "dft", "known_error": "On oxides and halides with a U in our tests, it told rightly whether a magnet has a net moment or is an antiferromagnet in 158 of 184, missed measured ordered moments by 0.3 μB on average, and gave an order to 10 of 11 that really have none. Its competing phases and elements may have used any of our builds. Put on one zero, their energies agreed within 0.13 meV per atom in nine of ten, but about one magnetic run in fifty ended in another state."}, "notes": ["The moments are spins alone, and a site's is that within a sphere whose radius is about 0.4 of its atom's shortest bond.", "r²SCAN can make the volume of a compound of divalent Eu 5% too small."], "caution": "Some of these results are doubtful; see the notes after them.", "structure": {"cell": {"a": 3.479, "b": 3.874, "c": 12.617}, "sites": [["Eu", "4i", 0, 0, 0.3532], ["Cr", "2a", 0, 0, 0], ["O", "2d", 0.5, 0, 0.5], ["O", "4i", 0, 0, 0.1611]], "relaxed_in": "r²SCAN+U (U = 1 eV on Cr)", "starting_structure": "a calculated one from the Open Quantum Materials Database"}, "values": {"magnetic_order": "antiferromagnetic", "kind_of_order_is_decided_in_this_method": true, "net_moment_μB_per_formula_unit": 0.0, "site_moments_μB": {"Eu": [6.53, -6.53], "Cr": [2.61, -2.61]}, "list_of_orders": [{"order": "the ground state's order (spins opposed in all of the Cr–Cr pairs at 3.49 Å, all at 3.90 Å, half at 6.82 Å, half of the Cr–Eu pairs at 3.20 Å and all at 4.45 Å)", "energy_meV_per_magnetic_atom": -74}, {"order": "spins opposed in all of the Cr–Cr pairs at 3.49 Å, all at 3.90 Å, half at 6.82 Å, half of the Cr–Eu pairs at 3.20 Å and none at 4.45 Å", "energy_meV_per_magnetic_atom": -73}, {"order": "Cr opposed to Eu (spins opposed in none of the Cr–Cr pairs at 3.49 Å, none at 3.90 Å, none at 6.82 Å, all of the Cr–Eu pairs at 3.20 Å and all at 4.45 Å)", "energy_meV_per_magnetic_atom": -68}, {"order": "parallel spins", "energy_meV_per_magnetic_atom": 0}]}, "ground_state": {"method": "r²SCAN+U", "program": "dft", "energy_above_hull_meV_per_atom": 45}, "notes_on_the_results": {"notes": ["By their coarse meshes of k-points, the list's energies can be several meV off.", "The lowest calculated mixture of competing phases rests on the fitted energy of Cr, with which that metal's compounds are usually off by 0.1 eV for each of its atoms, and seldom by over 0.3. Alloys and other metal-rich compounds of Cr are left out in r²SCAN+U, and one of them might lower the mixture.", "Cr spins are opposed in all of the Cr–Cr pairs at 3.48 Å and in all at 3.87 Å. Eu spins are opposed in all of the Eu–Eu pairs at 3.48 Å and in half at 3.68 Å. The pairs of Cr spins that O bridges at over 140° are Cr–O–Cr at 3.87 Å (180°), all opposed.", "This is the lowest state found from 11 collinear starts. The list's distances and energies, per Eu or Cr atom, are from rougher runs with fewer k-points, on the structure relaxed from parallel spins. With the two compared states relaxed and with the full k-points, this state lies 75 meV per Eu or Cr atom below parallel spins. The list leaves out further states, from −56 up.", "In its magnetic order, a distortion strains the crystal by up to 0.3%, which is averaged out in the structure that is given.", "The electrons with a U may settle in several states, and this is the lowest that a search found in this cell.", "r²SCAN puts europium's filled 4f states too high, which often closes a gap. In that functional the crystal's electrons nearly fill whole bands, so the real one may well be a semiconductor."]}}